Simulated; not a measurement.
{"formula": "ScGe3Te6", "space_group": "P2_1/m", "property": "plasma frequency and Fermi velocity", "method": {"name": "r²SCAN+rVV10", "program": "The DFT code and BoltzTraP2 26.3.1", "known_error": "In our tests on 28 metals, its plasma frequencies missed the measured ones by 13% in the median and were mostly too high, most of all in the magnets Fe and FeSn, at 1.7 and 2.6 times the measured."}, "notes": ["BoltzTraP2 interpolated the bands from 738 irreducible k-points. The sums over the Fermi surface are at 300 K, without spin–orbit coupling. The plasma frequency is Drude's, unscreened. All electrons are taken to have one mean free path λ, which isn't calculated. Correlations that make electrons heavier are left out."], "caution": "The crystal's structure or ground state is in some doubt; see the notes after the results.", "structure": {"cell": {"a": 12.846, "b": 3.995, "c": 12.284, "beta": 112.19}, "sites": [["Sc", "2e", 0.2076, 0.25, 0.0418], ["Ge", "2e", 0.361, 0.25, 0.4992], ["Ge", "2e", 0.6856, 0.25, 0.1951], ["Ge", "2e", 0.9083, 0.25, 0.7068], ["Te", "2e", 0.1409, 0.25, 0.4631], ["Te", "2e", 0.1693, 0.25, 0.7704], ["Te", "2e", 0.5652, 0.25, 0.332], ["Te", "2e", 0.619, 0.25, 0.9658], ["Te", "2e", 0.7267, 0.25, 0.7612], ["Te", "2e", 0.9798, 0.25, 0.0976]], "relaxed_in": "r²SCAN+rVV10", "starting_structure": "a calculated one from the Alexandria database"}, "values": {"plasma_frequency_eV": 1.61, "rms_fermi_velocity_1e5_m_per_s": 4.35, "resistivity_times_mean_free_path_1e-16_ohm_m2": 86.1, "lowest_plasma_frequency_eV": 0.54, "highest_plasma_frequency_eV": 2.6, "resistivity_times_mean_free_path_along_best_axis_1e-16_ohm_m2": 34.1, "resistivity_times_mean_free_path_along_worst_axis_1e-16_ohm_m2": 628}, "ground_state": {"method": "r²SCAN+rVV10", "program": "dft", "energy_above_hull_meV_per_atom": 87, "magnetic_order": "none"}, "notes_on_the_results": {"notes": ["The plasma frequency is 2.60 eV along b, 0.87 at 10° from the normal to the ab plane and 0.54 at 10° from a, with a root mean square of 1.61. On their own k-mesh, these sums have 0.15 states per eV and atom at the Fermi level.", "The resistivity times λ is 34.1 × 10⁻¹⁶ Ω m² along b, 255 at 5° from the normal to the ab plane and 628 at 5° from a, with a harmonic mean of 86.1.", "The remaining notes are on the crystal's structure and ground state.", "The crystal's relaxation moved far from the starting structure."]}, "run_times": {"this_property": ["r²SCAN+rVV10 single point with band energies, 7 runs (20 atoms, 84 k-points): from 27 s (bands at 44 k-points) to 2.2 min (bands at 320 k-points) on 16 vCPUs (AMD EPYC), summing to 10 min.", "BoltzTraP2, band interpolation and Boltzmann transport, 4 runs (20 atoms, 7 bands): from 2 s (44 irreducible k-points) to 4 s (738 irreducible k-points) on 4 vCPUs (AMD EPYC), summing to 11 s.", "Together these used 2.8 vCPU-hours."]}}